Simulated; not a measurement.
{"formula": "Sr2SeF2", "space_group": "I4/mmm", "property": "orbital make-up of the electronic states", "method": {"name": "r²SCAN, with Löwdin's projections of the states", "program": "our DFT code", "known_error": "In our tests on 61 crystals, our DFT code and VASP agreed within 0.05 eV on a centre and 1 point on a share nine times in ten, but another choice of orbitals often changes a share by 10 to 60% of itself, and typically moves a centre by 0.1 eV, or by 0.3 for an early metal's d and 0.7 for a metal's p."}, "notes": ["Our DFT code projects the states on free atoms' orbitals, made orthogonal by Löwdin's method, and our own script averages over energy, so counts and shares are approximate.", "A shell's centre is the mean energy of the middle 80% of its filled states, over all its element's atoms, and its marks are the means around their 10% and 90% points. Its count includes its share of the bonds, so a formally empty shell has one too.", "What a shell has below the lowest energy that is counted, as in the 2s bands of N, O and F, is left out, so its count can be short.", "Energies are from the valence-band top, and states are counted down to −12 eV. A shell may have gaps between its marks, so its centre is a mean and needn't be a level. Weight in a distant band can pull a mark far out, and the centre too.", "The shares of the highest filled and the lowest empty state are means over any states that are degenerate with them. Those within 0.3 eV can differ, since a flatter band nearby can outweigh that state.", "The rest of the states lies in shells that aren't named, such as most elements' outer s, or in no orbital, as between the atoms. Most metals' empty p shells aren't projected on, so their neighbours' counts and shares take in part of that weight.", "The empty d shell of Sr is projected on for the shares, and not for the counts.", "The d shell of Sr is wide enough to take in part of the neighbours' states, so its weight in the filled states can be too high.", "These states are calculated without spin–orbit coupling, which would split Se 4p.", "The remaining notes are on the crystal's structure and ground state.", "The gap in r²SCAN is typically 20 to 30% too narrow, by our tests."], "values": {"filled_shells": {"Se 4p": {"electrons_per_atom": 5.4, "centre_eV": -1.15, "lower_mark_eV": -2.0, "upper_mark_eV": -0.3}, "F 2p": {"electrons_per_atom": 5.8, "centre_eV": -5.2, "lower_mark_eV": -5.7, "upper_mark_eV": -4.5}}, "shares_within_0.3_eV_of_the_valence_band_top_percent": {"Se 4p": 86, "Sr 4d": 11, "F 2p": 1, "the rest": 2}, "shares_within_0.3_eV_of_the_conduction_band_bottom_percent": {"Sr 4d": 76, "F 2p": 4, "Se 4p": 1, "the rest": 19}, "shares_of_the_highest_filled_state_percent": {"Se 4p": 87, "Sr 4d": 12}, "shares_of_the_lowest_empty_state_percent": {"Sr 4d": 71, "F 2p": 3, "the rest": 26}}, "structure": {"cell": {"a": 3.986, "c": 12.967}, "sites": [["Sr", "4e", 0, 0, 0.3611], ["Se", "2a", 0, 0, 0], ["F", "4d", 0, 0.5, 0.25]], "relaxed_in": "r²SCAN", "starting_structure": "a calculated one from the Alexandria database"}, "ground_state": {"method": "r²SCAN", "program": "our DFT code", "energy_above_hull_meV_per_atom": 49, "magnetic_order": "none"}, "run_times": {"this_property": ["Our DFT code, r²SCAN single point with density of states, 2 runs (5 atoms, 7×7×7 k-mesh, 15×15×15 k-mesh for the density of states): 22 to 25 s each on 4 vCPUs (AMD EPYC).", "Of these, the runs added for the analysis of the shells (methods run: r²SCAN) used 1.7 vCPU-minutes.", "Of these, the runs added for the analysis of the band edges (methods run: r²SCAN) used 88 vCPU-seconds.", "A calculation may also rest on runs that weren't added for it."]}}